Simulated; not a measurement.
{"step": "Al(acac)* → Al* + acac*", "abbreviations": {"acac": "acetylacetonate, C5H7O2"}, "face": "RuAl(100)", "about": "Part of a network of reactions for the thermal atomic layer deposition of RuAl on itself. The slab was cut from the crystal at rev-vdW-DF2's lattice (a = 2.993 Å), and is 8.8 Å thick, with its lowest 57% of atoms held and Al outermost. In rev-vdW-DF2 it had the lowest surface energy of 8 endings of 5 low-index faces that aren't polar, each in its smallest cell, at chemical potentials midway between those of the film's equilibria with its two neighbouring solids. In rev-vdW-DF2's tests of this slab with Cl, CO and an adatom, a finer k-mesh than the energies' moved an energy of adsorption by up to 0.02 eV (0.9%), a wider cell (where the site was the same) by 0.02 eV (0.9%), and more held layers by 0.02 eV (1.2%), where the percentages are of those energies' mean size.", "method": "Plane-wave PAW DFT in our DFT code. rev-vdW-DF2 made the structures and vibrations, from starts that learned potentials proposed, and r²SCAN+rVV10, optB88-vdW and RPBE are single points on those structures. optB88-vdW is close kin to rev-vdW-DF2, so their agreement shows little, and RPBE has no dispersion, so it binds large fragments too weakly. A star marks what is adsorbed. Each fragment is alone in its cell on a clean face, where a film that grows is crowded and rough. Energies are electronic, with no zero-point energy unless they say so. The slab is Al48Ru36, with its lowest 48 atoms held, in a cell of 1.07 nm² by 27.5 Å, with a dipole correction. Its k-mesh is 2×2 shifted for structures and 3×3 for energies, which are extrapolated from a Gaussian smearing of 0.2 eV. Each energy had a search for lower electronic states. rev-vdW-DF2's also tested for a magnet, and the other methods have spin only where it found one. Wavenumbers are with the slab held still, so by the reduced mass the stretch of a bond to one of its atoms is too low, by up to about half where that atom is much the lighter. Reactants and products are each at their lowest found, and apart, from runs that aren't among those timed here. Atoms count as bonded within 1.22 times the sum of their covalent radii plus 0.1 Å, and hollows of different stacking aren't told apart.", "search": "The learned potential PET-MAD began 32 scans, and refined the lowest, which it also tried at 24 other places. Another learned potential climbed from 32 copies of the lowest tops. DFT tried 2 of the lowest paths, and a lower one may exist. Moves between sites and conformers are taken to be faster than the step. One calculator jumped between all these structures, which is the likely cause of any warning on its trajectory's energy.", "known_errors": ["Against 15 barriers of small molecules on Ru, Rh, Ir and NiAl, derived from measurements (three are those of functionals that match molecular beams, one of them RPBE), the mean absolute error was 0.41 eV (46% of the mean size) in rev-vdW-DF2, 0.50 (55%) in r²SCAN+rVV10, 0.35 (39%) in optB88-vdW and 0.16 (18%) in RPBE. On average rev-vdW-DF2 put the 7 from the gas 0.56 eV (77%) too low, the 5 splittings on the surface 0.29 eV (31%) too low and the 3 recombinations 0.28 eV (22%) too high. In rev-vdW-DF2, 29 differences between them of over 0.2 eV (0.87 on average) were 58% off, and 86% had the right sign. So rev-vdW-DF2 missed our pass mark (0.2 eV and 25%, with differences under 50% off and 85% right in sign). RPBE met it. Trends between faces are barely tested. No measured case had a halogen, a precursor or a large ligand, or was on Mo or a silicide.", "In all 26 whole reactions that were checked against tabulated enthalpies (of metal halides, carbonyls and RuO₄), all four methods put the way from the gaseous precursor to the film too far uphill, by a mean 1.6 to 1.9 eV a molecule (47% to 57% of the mean size). Their spread doesn't show this error, and how it's shared among the steps is unknown.", "A random 162 steps were searched again on PET-MAD alone, about three times as hard and from another seed. In rev-vdW-DF2 its top was over 0.1 eV lower (about 14% of a typical barrier) in 24, and that much higher in 11. Only 10 of the lower ones were converged saddles that lead to the products, and those were at most 0.5 eV lower.", "As a test of the program alone, VASP made r²SCAN+rVV10 single points on the same structures for 1099 steps of smaller fragments without spin. Its barriers differed from our DFT code's by a mean 0.004 eV (0.6% of their mean size), and by at most 0.03."], "outcome": "The top is a saddle that was converged on DFT's forces, with a negative curvature along its mode. DFT relaxations from its two sides gave the structures before and after it. Those could stop at 0.05 eV/Å, so either may be a shelf and no true minimum.", "top_above_the_reactants_eV": {"rev-vdW-DF2": 1.29, "r²SCAN+rVV10": 1.33, "optB88-vdW": 1.28, "RPBE": 0.84, "range": "0.49 eV, 41% of their mean size (0.05 eV without RPBE)"}, "reaction_energy_eV": {"rev-vdW-DF2": 1.0, "r²SCAN+rVV10": 1.17, "optB88-vdW": 1.02, "RPBE": 0.63, "range": "0.54 eV, 57% of their mean size (0.17 eV without RPBE)", "signs": "agree"}, "rates": {"about": "By transition-state theory, at kT/h over the highest in free energy of the top and the two sides, with no tunnelling, diffusion or count of equivalent paths. Where two fragments meet, a constant is per site, and is to be multiplied by both coverages. The adsorbate's atoms vibrate harmonically on a rigid slab, with imaginary modes and those under 50 cm⁻¹ raised to that, which understates the entropy of what is loosely bound.", "°C": [200, 300, 400], "forward": {"rev-vdW-DF2_zero_point_change_to_the_top_eV": 0.0, "rev-vdW-DF2_prefactor_over_the_top_at_300_°C_per_s": "2.1e+14", "log10_rate_constant_per_s": {"rev-vdW-DF2": [0.6, 3.0, 4.8], "r²SCAN+rVV10": [0.1, 2.7, 4.5], "optB88-vdW": [0.6, 3.1, 4.8], "RPBE": [5.4, 7.0, 8.1], "range": [5.3, 4.3, 3.6], "range_without_RPBE": [0.5, 0.4, 0.3]}}, "backward": {"rev-vdW-DF2_zero_point_change_to_the_top_eV": 0.01, "rev-vdW-DF2_prefactor_over_the_top_at_300_°C_per_s": "1.1e+14", "log10_rate_constant_per_s": {"rev-vdW-DF2": [10.8, 11.4, 11.9], "r²SCAN+rVV10": [12.1, 12.5, 12.8], "optB88-vdW": [11.1, 11.6, 12.0], "RPBE": [11.6, 12.1, 12.4], "range": [1.3, 1.1, 0.9], "range_without_RPBE": [1.3, 1.1, 0.9]}}}, "in_rev-vdW-DF2": {"apart": {"Al(acac)*": "Al to 2 Al; O to 1 Al (×2); C to 1 Al", "Al*": "Al to 4 Al", "acac*": "O to 1 Al (×2); C to 1 Al (×2)"}, "along_the_path": {"before": {"eV_against_the_top_on_the_structures_mesh": -1.26, "parting_Al1–O7_Å": 1.97, "bonded": "Al to 3 Al; O to 1 Al (×2); C to 1 Al"}, "top": {"eV_against_the_top_on_the_structures_mesh": 0.0, "parting_Al1–O7_Å": 3.37, "bonded": "Al to 2 Al; O to 1 Al (×2)"}, "after": {"eV_against_the_top_on_the_structures_mesh": -0.32, "parting_Al1–O7_Å": 4.77, "bonded": "Al to 4 Al; O to 1 Al (×2)"}}, "at_the_top": {"bonds_to_the_slab_Å": {"Al1–Al(s)": [2.6, 2.6], "O7–Al(s)": [1.84], "O15–Al(s)": [1.84]}, "own_bonds_Å": {"C2–C6": 1.5, "C6–O7": 1.29, "C6–C8": 1.41, "C8–C10": 1.41, "C10–C11": 1.5, "C10–O15": 1.29}, "bader_charge_e": -1.23, "bader_charges_e": {"Al1": -0.07, "C2": 0.01, "C6": 0.74, "O7": -1.36, "C8": -0.06, "C10": 0.74, "C11": 0.01, "O15": -1.36}, "work_function_eV": {"clean": 3.36, "with_it": 3.26}, "largest_move_of_a_slab_atom_Å": 0.18, "wavenumbers_cm-1": "46i 44 49 63 89 114 118 143 175 181 183 210 257 299 372 417 486 519 602 627 799 916 933 990 1004 1006 1014 1188 1243 1337 1338 1370 1406 1408 1410 1433 1470 1509 2910 2913 2970 2970 3043 3043 3097", "structure_Å": "Al1 0.00 0.00 2.15; C2 -2.23 4.49 3.68; H3 -2.23 5.31 2.94; H4 -2.94 4.73 4.48; H5 -1.21 4.45 4.09; C6 -2.54 3.20 2.98; O7 -1.73 2.89 2.02; C8 -3.60 2.40 3.42; H9 -4.18 2.78 4.26; C10 -3.93 1.10 2.98; C11 -5.00 0.32 3.69; H12 -5.49 0.88 4.50; H13 -4.56 -0.60 4.10; H14 -5.76 0.01 2.95; O15 -3.34 0.48 2.02; Al(s) 0.85 1.36 0.09; Al(s) -0.93 -1.30 0.09; Al(s) -1.70 2.91 0.18; Al(s) -3.34 0.45 0.18"}}, "run_times": ["a search for a fragment's poses with the learned potential PET-MAD (99 atoms): 865 s on 16 vCPUs (AMD EPYC).", "a search for a step's saddles with the learned potential PET-MAD (99 atoms): 1,236 s on 16 vCPUs (AMD EPYC).", "rev-vdW-DF2 search for a saddle and its ends in our DFT code, with the learned potential PET-MAD choosing the steps (99 atoms): 1,006 s on 16 vCPUs (AMD EPYC).", "rev-vdW-DF2 relaxation of a slab in our DFT code (84 atoms): 28 s on 16 vCPUs (AMD EPYC).", "rev-vdW-DF2 single point on a slab in our DFT code, with a search for lower electronic states, 3 runs (84 to 99 atoms): 16 to 421 s each on 16 vCPUs (AMD EPYC).", "r²SCAN+rVV10 single point on a slab in our DFT code, with a search for lower electronic states, 2 runs (84 to 99 atoms): 105 to 168 s each on 16 vCPUs (AMD EPYC).", "optB88-vdW single point on a slab in our DFT code, with a search for lower electronic states, 2 runs (84 to 99 atoms): 30 to 92 s each on 16 vCPUs (AMD EPYC).", "RPBE single point on a slab in our DFT code, with a search for lower electronic states, 2 runs (84 to 99 atoms): 25 to 39 s each on 16 vCPUs (AMD EPYC).", "searches for saddles and their ends with a learned potential, and not DFT (99 atoms): 33 s on one shared H100.", "rev-vdW-DF2 force constants of an adsorbate by finite differences in our DFT code, 3 runs (99 atoms): 448 to 668 s each on 16 vCPUs (AMD EPYC)."]}